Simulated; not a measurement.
{"formula": "CuMoO4", "space_group": "P-1", "property": "Bader charges", "method": {"name": "r²SCAN, with Bader's analysis of the density", "program": "our DFT code", "known_error": "In our tests on over 100 crystals, our DFT code's and VASP's mean charges of an element differed by 0.01 e in the median, and by about 0.3 e at most, in perchlorates, where our DFT code's match a calculation with all the electrons."}, "notes": ["Sites are numbered by element in the order of the structure's list, and are given only where an element's atoms differ by 0.05 e or more.", "A Bader charge is not an oxidation state: in a salt it's usually smaller, and in an alloy it also counts how the atoms share the space.", "Our own script averages the atoms' charges, and gives any maximum of the density on a bond between two like atoms of a non-metal or metalloid to those atoms.", "The remaining notes are on the crystal's structure and ground state.", "A real form can lie above another if it is made at high pressure or temperature. DFT can also misrank two forms, as r²SCAN puts rutile above anatase, and hcp Co above bcc.", "r²SCAN can choose the wrong magnetic order, or give one to a crystal that really has none."], "caution": "The crystal's structure or ground state is in some doubt; see the notes after the results.", "values": {"mean_charges_e": {"Cu": 1.3, "Mo": 2.79, "O": -1.02}, "charges_of_unlike_sites_e": {"O1": -1.1, "O2": -0.85, "O3": -1.08, "O4": -1.03, "O5": -0.99, "O6": -0.86, "O7": -1.12, "O8": -1.11, "O9": -1.05, "O10": -1.14, "O11": -0.88, "O12": -1.03}, "mean_basin_volumes_Å3": {"Cu": 9.3, "Mo": 9.5, "O": 14.2}}, "structure": {"cell": {"a": 6.279, "b": 8.024, "c": 9.736, "alpha": 103.88, "beta": 103.19, "gamma": 94.81}, "sites": [["Cu", "2i", 0.0721, 0.4723, 0.1668], ["Cu", "2i", 0.217, 0.2351, 0.935], ["Cu", "2i", 0.4047, 0.8043, 0.4947], ["Mo", "2i", 0.0834, 0.1212, 0.3892], ["Mo", "2i", 0.2861, 0.8774, 0.1494], ["Mo", "2i", 0.4334, 0.4601, 0.725], ["O", "2i", 0.0043, 0.0738, 0.7727], ["O", "2i", 0.0442, 0.2837, 0.3067], ["O", "2i", 0.0611, 0.7046, 0.0218], ["O", "2i", 0.1384, 0.8914, 0.5252], ["O", "2i", 0.198, 0.4547, 0.7958], ["O", "2i", 0.2941, 0.0243, 0.0499], ["O", "2i", 0.291, 0.6572, 0.3015], ["O", "2i", 0.3193, 0.2437, 0.5583], ["O", "2i", 0.3457, 0.4121, 0.1146], ["O", "2i", 0.3749, 0.0314, 0.3442], ["O", "2i", 0.3958, 0.6023, 0.6196], ["O", "2i", 0.4729, 0.2224, 0.86]], "relaxed_in": "r²SCAN", "starting_structure": "a measured one from the Crystallography Open Database"}, "ground_state": {"method": "r²SCAN", "program": "our DFT code", "energy_above_hull_meV_per_atom": 16, "magnetic_order": "antiferromagnetic", "kind_of_order_is_decided_in_this_method": false}, "notes_on_the_results": {"notes": ["The remaining notes are on the crystal's structure and ground state.", "The crystal lies 16 meV per atom above another structure of this formula, a measured one (COD 1535336) in space group P-1 too but with its atoms arranged differently.", "The magnetic order is undecided, since the lowest states are too close to rank with confidence.", "The gap depends on the order: in r²SCAN and on the same k-points, another state, with a net moment of 0.3 μB per formula unit, has a gap that is 0.06 eV narrower.", "Without a U, the gap in r²SCAN of a compound with moments on an open d shell can be several times too narrow."]}, "run_times": {"this_property": ["Our DFT code, r²SCAN single point with Bader charges (36 atoms, 96 k-points, spin-polarised): 4.7 min on 16 vCPUs (Intel Xeon)."]}}